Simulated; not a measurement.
{"formula": "CdIrTeO6", "space_group": "P-31c", "property": "magnetic ground state among collinear orders", "method": {"name": "r²SCAN", "program": "The DFT code, and the DFT code for spin–orbit coupling, in r²SCAN's locally collinear form", "known_error": "On insulators without a U in our tests, it told rightly whether a magnet has a net moment or is an antiferromagnet in 124 of 135, missed measured ordered moments by 0.4 μB on average, and gave an order to 9 of 22 that really have none. Its competing phases and elements may have used any of our builds. Put on one zero, their energies agreed within 0.13 meV per atom in nine of ten, but about one magnetic run in fifty ended in another state."}, "notes": ["The moments are spins alone, and a site's is that within a sphere whose radius is about 0.4 of its atom's shortest bond. That holds only a third to three quarters of a 4d or 5d ion's spin.", "The values with spin–orbit coupling rest on a further run, with no atom moved and the spins started along c. All the others leave it out.", "The ground state's two gaps alone don't show whether spin–orbit coupling has inverted the bands.", "The magnetic orders were compared without spin–orbit coupling, which is strong on Ir, and can change which is lowest."], "caution": "Some of these results are doubtful; see the notes after them.", "values": {"magnetic_order": "ferromagnetic", "kind_of_order_is_decided_in_this_method": true, "net_moment_μB_per_formula_unit": 1.0, "magnetisation_T": 0.1, "site_moments_μB": {"Ir": 0.45, "O": [0.13, 0.01]}, "with_spin_orbit": {"sizes_of_spin_moments_μB": {"Ir": 0.29}, "net_spin_moment_μB_per_formula_unit": 0.64}, "without_it_on_the_same_k_points": {"sizes_of_spin_moments_μB": {"Ir": 0.45}, "net_spin_moment_μB_per_formula_unit": 1.0}, "list_of_orders": [{"order": "parallel spins", "energy_meV_per_magnetic_atom": 0}, {"order": "spins opposed in none of the Ir–Ir pairs at 5.21 Å and all at 5.65 Å", "energy_meV_per_magnetic_atom": 1.1}, {"order": "spins opposed in half of the Ir–Ir pairs at 5.21 Å and half at 5.65 Å", "energy_meV_per_magnetic_atom": 8.1}, {"order": "spins opposed in half of the Ir–Ir pairs at 5.21 Å and 1/3 at 5.65 Å", "energy_meV_per_magnetic_atom": 8.7}, {"order": "spins opposed in all of the Ir–Ir pairs at 5.21 Å and 1/3 at 5.65 Å", "energy_meV_per_magnetic_atom": 16.1}]}, "structure": {"cell": {"a": 5.231, "c": 9.546}, "sites": [["Cd", "2b", 0, 0, 0], ["Ir", "2c", "1/3", "2/3", 0.25], ["Te", "2d", "2/3", "1/3", 0.25], ["O", "12i", 0.0057, 0.3658, 0.6395]], "relaxed_in": "r²SCAN", "starting_structure": "a calculated one from the Alexandria database"}, "ground_state": {"method": "r²SCAN", "program": "The DFT code, and the DFT code for spin–orbit coupling, in r²SCAN's locally collinear form", "energy_above_hull_meV_per_atom": 37}, "notes_on_the_results": {"notes": ["By their coarse meshes of k-points, the list's energies can be several meV off.", "The runs in the list of orders may have filled the orbitals otherwise than the ground state, in which case their energies don't measure only the coupling of its spins.", "This is the lowest state found from 15 collinear starts. The list's distances and energies, per Ir, are from rougher runs with fewer k-points, on one structure close to the final one. With the two compared states relaxed and with the full k-points, the best other state lies 1.1 meV per Ir higher. The list leaves out further states, from +17.4 up.", "Parallel spins gain 37 meV per Ir on leaving the crystal's symmetry, under which the electrons share a degenerate level's orbitals equally. That comes from filling some of those orbitals rather than others, together with the distortion, and mostly from the filling if the atoms hardly move.", "A distortion to a lower symmetry strains the crystal by up to 1.0% and shifts atoms by up to 0.05 Å, which is averaged out in the structure that is given. Before that averaging, Ir has 6 O (2 at 1.95 and 4 at 2.02 Å).", "Without a U, the gap in r²SCAN of a compound with moments on an open d shell can be several times too narrow.", "The two runs' gaps are 0.31 eV with the coupling and 0.21 eV without it. The gap with the coupling is given as it stands, so its difference from the ground state's own gap includes the change of PAW data. The spins' common axis was held where it started, and another may be lower in energy.", "With spin–orbit coupling, Ir's spin density can point many ways within each atom, and r²SCAN has no unique form for that. The run with it takes the locally collinear form, which follows the spin's direction at each point. The gap and Ir's spin can depend strongly on that choice, and on the code. The projected form, which is the DFT code's default and takes only the spin along one axis, tends to give narrower gaps, and the multicollinear form wider ones. None is known to be the most accurate.", "The integral of the spin density's size, whatever its direction, is 1.02 μB per formula unit with the coupling and 1.07 without it."]}}